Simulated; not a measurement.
{"formula": "Nb2Se3", "space_group": "P2_1/m", "property": "band gap", "method": {"name": "HSE06, without phonons or spin–orbit coupling", "program": "dft", "known_error": "In our tests HSE06 left no gap in two magnets that are measured to have one of about 1 eV or more."}, "notes": ["The calculation keeps the crystal's symmetry, so it could miss a gap that needs orbitals or charges to order, or atoms to pair.", "The remaining notes are on the crystal's structure and ground state.", "A crystal with this formula and space group has been made, but this one began from another, predicted structure, and needn't have the same arrangement of atoms."], "caution": "The crystal's structure or ground state is in some doubt; see the notes after the results.", "values": {"band_gap_eV": 0.0}, "measured": ["Measured: band gap 0 eV (a metal, no gap)."], "structure": {"cell": {"a": 7.589, "b": 3.413, "c": 8.839, "beta": 106.26}, "sites": [["Nb", "2e", 0.0323, 0.25, 0.3832], ["Nb", "2e", 0.6259, 0.25, 0.1277], ["Se", "2e", 0.0944, 0.25, 0.8507], ["Se", "2e", 0.6136, 0.25, 0.836], ["Se", "2e", 0.7278, 0.25, 0.4602]], "relaxed_in": "r²SCAN+rVV10", "starting_structure": "a calculated one from the Alexandria database"}, "ground_state": {"method": "r²SCAN+rVV10", "program": "dft", "energy_above_hull_meV_per_atom": 81, "band_gap_eV": 0.0, "magnetic_order": "ferromagnetic", "kind_of_order_is_decided_in_this_method": false}, "notes_on_the_results": {"notes": ["Neither spin has a gap at the Fermi level in HSE06.", "Most of the net moment is lost in this run of HSE06.", "The remaining notes are on the crystal's structure and ground state.", "Another structure of this formula, a measured one (COD 2107255) in space group P2_1/m too but with its atoms arranged differently, lies 52 meV per atom below the crystal.", "The magnetic order is undecided, since the lowest states are too close to rank with confidence. DFT often gives a metal weak moments that the real one lacks, so this one's may not be real."]}, "run_times": {"this_property": ["HSE06 single point with band energies, 2 runs (10 atoms, 70 k-points, bands at 11 k-points, spin-polarised): 88 to 94 s each on 16 vCPUs (AMD EPYC).", "PBEsol+U single point, 2 runs (10 atoms, 12 k-points, spin-polarised): 10 to 11 s each on 4 vCPUs (AMD EPYC).", "PBEsol+U search for the lowest filling of the orbitals (10 atoms, 12 k-points, spin-polarised, light settings): 2.4 min on 4 vCPUs (AMD EPYC).", "Together these used 60 vCPU-minutes."]}}